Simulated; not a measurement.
{"formula": "ZnCrSnF6", "space_group": "Cc", "property": "a calculation that gave no result", "of": {"calculation": "magnetocrystalline anisotropy", "settings": {"functional": "r2SCAN", "self-consistent": false}}, "method": {"name": "magnetocrystalline anisotropy, for the crystal as relaxed in r²SCAN+U (U = 1 eV on Cr)", "program": "dft"}, "notes": ["The remaining notes are on the crystal's structure and ground state.", "In our tests on five chlorides and bromides, the gap in r²SCAN with a U was up to 1.5 eV too narrow. We have tested no fluoride, whose gap may be several eV too narrow.", "r²SCAN+U can choose the wrong magnetic order, or give one to a crystal that really has none.", "With a U, an order of the d orbitals can distort a crystal far more than it really does."], "caution": "The crystal's structure or ground state is in some doubt; see the notes after the results.", "structure": {"cell": {"a": 5.248, "b": 10.668, "c": 9.933, "beta": 94.32}, "sites": [["Zn", "4a", 0, 0.1371, 0], ["Cr", "4a", 0.016, 0.1646, 0.4784], ["Sn", "4a", 0.0187, 0.496, 0.2301], ["F", "4a", 0.172, 0.0091, 0.4158], ["F", "4a", 0.1947, 0.3692, 0.8655], ["F", "4a", 0.2281, 0.3589, 0.3506], ["F", "4a", 0.3374, 0.2167, 0.5781], ["F", "4a", 0.3414, 0.1951, 0.0593], ["F", "4a", 0.363, 0.4893, 0.6248]], "relaxed_in": "r²SCAN+U (U = 1 eV on Cr)", "starting_structure": "a calculated one from the Alexandria database"}, "ground_state": {"method": "r²SCAN+U", "program": "dft", "energy_above_hull_meV_per_atom": 106, "magnetic_order": "ferromagnetic", "kind_of_order_is_decided_in_this_method": false}, "notes_on_the_results": {"notes": ["The anisotropy is not settled, since second variation comes out unstable, and self-consistent runs alone aren't made for an order of so low a symmetry. The finest k-mesh has 45 points, with a smearing of 0.05 eV. An unstable response may be the method's fault, or the calculated collinear order may be no minimum.", "The remaining notes are on the crystal's structure and ground state.", "The crystal's relaxation moved far from the starting structure.", "The crystal's relaxation began in space group P-31c with 18 atoms in the primitive cell, and didn't keep that symmetry.", "The magnetic order is undecided, since the lowest states are too close to rank with confidence.", "The gap depends on the order: in r²SCAN+U and on the same k-points, another state, with opposed spins and no net moment, has a gap that is 0.13 eV wider."]}, "run_times": {"this_calculation": ["r²SCAN single point with force-theorem magnetic anisotropy, stopped by an error, 3 runs (18 atoms, 45 k-points, spin-polarised): 55 to 79 s each on 16 vCPUs (AMD EPYC), summing to 3.3 min.", "r²SCAN single point (18 atoms, 45 k-points, spin-polarised): 84 s on 4 vCPUs (AMD EPYC).", "pymatgen, Ewald sums of magnetic dipoles: 1 s on 4 vCPUs (AMD EPYC).", "Together these used 58 vCPU-minutes."]}}